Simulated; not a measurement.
{"formula": "La2Pt6SnSi", "space_group": "Pmmn", "property": "orbital make-up of the electronic states", "method": {"name": "r²SCAN, with Löwdin's projections of the states", "program": "our DFT code", "known_error": "In our tests on 61 crystals, our DFT code and VASP agreed within 0.05 eV on a centre and 1 point on a share nine times in ten, but another choice of orbitals often changes a share by 10 to 60% of itself, and typically moves a centre by 0.1 eV, or by 0.3 for an early metal's d and 0.7 for a metal's p."}, "notes": ["Our DFT code projects the states on free atoms' orbitals, made orthogonal by Löwdin's method, and our own script averages over energy, so counts and shares are approximate.", "A shell's centre is the mean energy of the middle 80% of its filled states, over all its element's atoms, and its marks are the means around their 10% and 90% points. Its count includes its share of the bonds, so a formally empty shell has one too.", "Energies are from the Fermi level, and states are counted down to −12 eV, or −17 for La 5d, Sn 5s, Sn 5p and Si 3p. A shell may have gaps between its marks, so its centre is a mean and needn't be a level. Weight in a distant band can pull a mark far out, and the centre too.", "Densities of states are of both spins, and are converged to about 5%, except beside narrow peaks and in dips. Those at the Fermi level are averaged over about 0.1 eV, so beside a steep edge they take in its tail.", "The rest of the states lies in shells that aren't named, such as most elements' outer s, or in no orbital, as between the atoms. Most metals' empty p shells aren't projected on, so their neighbours' counts and shares take in part of that weight.", "The d shell of La is wide enough to take in part of the neighbours' states, so its weight in the filled states and at the Fermi level can be too high.", "The f shell of La is empty in the free atom, so its count is mixed in from other states, and its weight in the filled states and at the Fermi level depends much on the projection.", "These states are calculated without spin–orbit coupling, which would split Pt 5d and Sn 5p."], "values": {"filled_shells": {"La 5d": {"electrons_per_atom": 1.9, "centre_eV": -3.19, "lower_mark_eV": -6.4, "upper_mark_eV": -0.5}, "La 4f": {"electrons_per_atom": 0.2, "centre_eV": -2.51, "lower_mark_eV": -4.9, "upper_mark_eV": -0.5}, "Pt 5d": {"electrons_per_atom": 9.0, "centre_eV": -3.53, "lower_mark_eV": -5.7, "upper_mark_eV": -1.8}, "Sn 5s": {"electrons_per_atom": 1.4, "centre_eV": -8.26, "lower_mark_eV": -9.7, "upper_mark_eV": -2.8}, "Sn 5p": {"electrons_per_atom": 2.8, "centre_eV": -3.56, "lower_mark_eV": -6.5, "upper_mark_eV": -0.5}, "Si 3p": {"electrons_per_atom": 2.8, "centre_eV": -4.43, "lower_mark_eV": -7.0, "upper_mark_eV": -0.8}}, "states_at_the_fermi_level_per_eV_per_atom": 0.53, "mean_states_per_eV_per_atom_in_ranges_from_the_fermi_level": {"−1.5 to 0 eV": 0.41, "−0.3 to 0 eV": 0.49, "0 to 0.3 eV": 0.47, "0 to 1.5 eV": 0.52}, "shares_at_the_fermi_level_percent": {"Pt 5d": 38, "La 5d": 20, "Sn 5p": 13, "Si 3p": 8, "La 4f": 3, "Sn 5s": 1, "the rest": 17}, "states_at_the_fermi_level_per_eV_per_atom_of_its_element": {"La 5d": 0.54, "La 4f": 0.067, "Pt 5d": 0.34, "Sn 5s": 0.054, "Sn 5p": 0.67, "Si 3p": 0.44}}, "structure": {"origin_choice": 2, "cell": {"a": 5.585, "b": 8.699, "c": 8.588}, "sites": [["La", "4e", 0.25, 0.0027, 0.2297], ["Pt", "4e", 0.25, 0.5025, 0.6034], ["Pt", "4f", 0.0016, 0.25, 0.5], ["Pt", "4f", 0.5075, 0.25, 0.0353], ["Sn", "2a", 0.25, 0.25, 0.7799], ["Si", "2b", 0.25, 0.75, 0.7361]], "relaxed_in": "r²SCAN", "starting_structure": "a calculated one from the Alexandria database"}, "ground_state": {"method": "r²SCAN", "program": "our DFT code", "energy_above_hull_meV_per_atom": 57, "magnetic_order": "none"}, "notes_on_the_results": {"notes": ["Within 1.5 eV of the Fermi level the density of states, per eV and atom and averaged over about 0.1 eV, is highest (0.76) at +1.25 eV. Within 1.5 eV of the Fermi level it is lowest (0.35) at −0.55 eV."]}, "run_times": {"this_property": ["Our DFT code, r²SCAN single point with density of states (20 atoms, 112 k-points, 768-point k-mesh for the density of states): 4.0 min on 16 vCPUs (Intel Xeon)."]}}